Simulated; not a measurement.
{"series": "CH3C(CH2)NCHC* → CH2C(CH2)NCHC* + H*, on the clean faces of conductors", "what_changes": "the face", "about": "These values are gathered from the members' own records, and the series may have further members that aren't given here. A pair of members is compared in the methods that have both. The methods disagree on it if two put it in opposite orders, each by more than any stated margin, and it's otherwise too close to tell if one is within that margin. Signs are counted likewise. A percentage is null where the mean size is within the margin. Agreement between methods doesn't show that they're right.", "quantities": [{"quantity": "the reaction's energy, in eV", "methods_and_checks": ["Plane-wave PAW DFT. rev-vdW-DF2 made the structures and vibrations, from starts that learned potentials proposed, and r²SCAN+rVV10, optB88-vdW and RPBE are single points on those structures. optB88-vdW is close kin to rev-vdW-DF2, so their agreement shows little, and RPBE has no dispersion, so it binds large fragments too weakly. A star marks what is adsorbed. Each fragment is alone in its cell on a clean face, where a film that grows is crowded and rough. Energies are electronic, with no zero-point energy unless they say so. Against 9 binding energies of H, O and small molecules on Ru, Rh and Ir, derived from measurements, the mean absolute error was 0.33 eV (29% of the mean size) in rev-vdW-DF2, 0.49 (43%) in r²SCAN+rVV10, 0.33 (29%) in optB88-vdW and 0.29 (25%) in RPBE. In rev-vdW-DF2, all of them were too strong. RPBE's error is mostly that of NH₃ and two alkanes, which it binds too weakly or not at all. In rev-vdW-DF2, 7 differences between them of over 0.2 eV (0.61 on average) were 25% off, and 100% had the right sign. So rev-vdW-DF2 missed our pass mark (0.2 eV and 25%, with differences under 50% off and 85% right in sign). Trends between faces are barely tested. No measured case had a halogen, a precursor or a large ligand, or was on Mo or a compound."], "members": [{"member": "NiSi₂(111)", "rev-vdW-DF2": -0.27, "r²SCAN+rVV10": -0.43, "optB88-vdW": -0.26, "RPBE": -0.14}, {"member": "δ-Ni₂Si(100)", "note": "CH3C(CH2)NCHC* moves an atom of the slab by 0.8 Å, so it doesn't simply lie on the face as that was cut. CH2C(CH2)NCHC* moves an atom of the slab by 0.78 Å, so it doesn't simply lie on the face as that was cut.", "rev-vdW-DF2": 0.32, "r²SCAN+rVV10": 0.26, "optB88-vdW": 0.41, "RPBE": 0.47}], "agreement": {"margin": 0.05, "all methods but RPBE": {"on_each_member's_sign": {"agree": 2, "disagree": 0}, "on_each_pair's_order": {"agree": 1, "disagree": 0}}, "all methods": {"on_each_member's_sign": {"agree": 2, "disagree": 0}, "on_each_pair's_order": {"agree": 1, "disagree": 0}}, "r²SCAN+rVV10 against rev-vdW-DF2": {"on_each_member's_sign": {"agree": 2, "disagree": 0}, "on_each_pair's_order": {"agree": 1, "disagree": 0}, "mean_difference": -0.11, "mean_absolute_difference_as_percent_of_the_mean_size": 37.3, "mean_absolute_difference_in_changes_between_members_as_percent_of_their_mean_size": 16.9}, "optB88-vdW against rev-vdW-DF2": {"on_each_member's_sign": {"agree": 2, "disagree": 0}, "on_each_pair's_order": {"agree": 1, "disagree": 0}, "mean_difference": 0.05, "mean_absolute_difference_as_percent_of_the_mean_size": 16.9, "mean_absolute_difference_in_changes_between_members_as_percent_of_their_mean_size": 13.6}, "RPBE against rev-vdW-DF2": {"on_each_member's_sign": {"agree": 2, "disagree": 0}, "on_each_pair's_order": {"agree": 1, "disagree": 0}, "mean_difference": 0.14, "mean_absolute_difference_as_percent_of_the_mean_size": 47.5, "mean_absolute_difference_in_changes_between_members_as_percent_of_their_mean_size": 3.4}}}, {"quantity": "the barrier, as the rise from the reactants to the highest of them, the top and the products, in eV", "methods_and_checks": ["Plane-wave PAW DFT. rev-vdW-DF2 made the structures and vibrations, from starts that learned potentials proposed, and r²SCAN+rVV10, optB88-vdW and RPBE are single points on those structures. optB88-vdW is close kin to rev-vdW-DF2, so their agreement shows little, and RPBE has no dispersion, so it binds large fragments too weakly. A star marks what is adsorbed. Each fragment is alone in its cell on a clean face, where a film that grows is crowded and rough. Energies are electronic, with no zero-point energy unless they say so. Against 15 barriers of small molecules on Ru, Rh, Ir and NiAl, derived from measurements (three are those of functionals that match molecular beams, one of them RPBE), the mean absolute error was 0.41 eV (46% of the mean size) in rev-vdW-DF2, 0.50 (55%) in r²SCAN+rVV10, 0.35 (39%) in optB88-vdW and 0.16 (18%) in RPBE. On average rev-vdW-DF2 put the 7 from the gas 0.56 eV (77%) too low, the 5 splittings on the surface 0.29 eV (31%) too low and the 3 recombinations 0.28 eV (22%) too high. In rev-vdW-DF2, 29 differences between them of over 0.2 eV (0.87 on average) were 58% off, and 86% had the right sign. So rev-vdW-DF2 missed our pass mark (0.2 eV and 25%, with differences under 50% off and 85% right in sign). RPBE met it. Trends between faces are barely tested. No measured case had a halogen, a precursor or a large ligand, or was on Mo or a silicide."], "members": [{"member": "NiSi₂(111)", "rev-vdW-DF2": 0.67, "r²SCAN+rVV10": 0.65, "optB88-vdW": 0.71, "RPBE": 0.83}, {"member": "δ-Ni₂Si(100)", "note": "CH3C(CH2)NCHC* moves an atom of the slab by 0.8 Å, so it doesn't simply lie on the face as that was cut. CH2C(CH2)NCHC* moves an atom of the slab by 0.78 Å, so it doesn't simply lie on the face as that was cut. The top moves an atom of the slab by 0.79 Å, so it doesn't simply lie on the face as that was cut.", "rev-vdW-DF2": 0.87, "r²SCAN+rVV10": 0.87, "optB88-vdW": 0.98, "RPBE": 1.01}], "agreement": {"margin": 0.05, "all methods but RPBE": {"on_each_member's_sign": {"agree": 2, "disagree": 0}, "on_each_pair's_order": {"agree": 1, "disagree": 0}}, "all methods": {"on_each_member's_sign": {"agree": 2, "disagree": 0}, "on_each_pair's_order": {"agree": 1, "disagree": 0}}, "r²SCAN+rVV10 against rev-vdW-DF2": {"on_each_member's_sign": {"agree": 2, "disagree": 0}, "on_each_pair's_order": {"agree": 1, "disagree": 0}, "mean_difference": -0.01, "mean_absolute_difference_as_percent_of_the_mean_size": 1.3, "mean_absolute_difference_in_changes_between_members_as_percent_of_their_mean_size": 10.0}, "optB88-vdW against rev-vdW-DF2": {"on_each_member's_sign": {"agree": 2, "disagree": 0}, "on_each_pair's_order": {"agree": 1, "disagree": 0}, "mean_difference": 0.075, "mean_absolute_difference_as_percent_of_the_mean_size": 9.7, "mean_absolute_difference_in_changes_between_members_as_percent_of_their_mean_size": 35.0}, "RPBE against rev-vdW-DF2": {"on_each_member's_sign": {"agree": 2, "disagree": 0}, "on_each_pair's_order": {"agree": 1, "disagree": 0}, "mean_difference": 0.15, "mean_absolute_difference_as_percent_of_the_mean_size": 19.5, "mean_absolute_difference_in_changes_between_members_as_percent_of_their_mean_size": 10.0}}}]}